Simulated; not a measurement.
{"formula": "NaBaCrH6", "space_group": "F-43m", "property": "orbital make-up of the electronic states", "method": {"name": "r²SCAN, with Löwdin's projections of the states", "program": "our DFT code", "known_error": "In our tests on 61 crystals, our DFT code and VASP agreed within 0.05 eV on a centre and 1 point on a share nine times in ten, but another choice of orbitals often changes a share by 10 to 60% of itself, and typically moves a centre by 0.1 eV, or by 0.3 for an early metal's d and 0.7 for a metal's p."}, "notes": ["Our DFT code projects the states on free atoms' orbitals, made orthogonal by Löwdin's method, and our own script averages over energy, so counts and shares are approximate.", "A shell's centre is the mean energy of the middle 80% of its filled states, over all its element's atoms, and its marks are the means around their 10% and 90% points. Its count includes its share of the bonds, so a formally empty shell has one too.", "Energies are from the valence-band top, and states are counted down to −12 eV, or −17 for Ba 5p and Cr 3d. A shell may have gaps between its marks, so its centre is a mean and needn't be a level. Weight in a distant band can pull a mark far out, and the centre too.", "The shares of the highest filled and the lowest empty state are means over any states that are degenerate with them. Those within 0.3 eV can differ, since a flatter band nearby can outweigh that state.", "The rest of the states lies in shells that aren't named, such as most elements' outer s, or in no orbital, as between the atoms. Most metals' empty p shells aren't projected on, so their neighbours' counts and shares take in part of that weight.", "The empty d shell of Ba is projected on for the shares, and not for the counts.", "The d shell of Ba is wide enough to take in part of the neighbours' states, so its weight in the filled states can be too high.", "These states are calculated without spin–orbit coupling, which would split Ba 5p.", "The remaining notes are on the crystal's structure and ground state.", "r²SCAN can choose the wrong magnetic order, or give one to a crystal that really has none."], "caution": "The crystal's structure or ground state is in some doubt; see the notes after the results.", "values": {"filled_shells": {"Ba 5p": {"electrons_per_atom": 6.0, "centre_eV": -11.24, "lower_mark_eV": -11.3, "upper_mark_eV": -10.4}, "Cr 3d": {"electrons_per_atom": 4.9, "centre_eV": -0.66, "lower_mark_eV": -2.1, "upper_mark_eV": 0.0}, "H 1s": {"electrons_per_atom": 1.4, "centre_eV": -1.58, "lower_mark_eV": -3.6, "upper_mark_eV": -0.8}}, "shares_within_0.3_eV_of_the_valence_band_top_percent": {"Cr 3d": 96, "H 1s": 2, "Ba 5d": 1, "the rest": 1}, "shares_within_0.3_eV_of_the_conduction_band_bottom_percent": {"Cr 3d": 64, "Ba 5d": 24, "H 1s": 5, "the rest": 8}, "shares_of_the_highest_filled_state_percent": {"Cr 3d": 97, "Ba 5d": 1, "H 1s": 1, "the rest": 1}, "shares_of_the_lowest_empty_state_percent": {"Cr 3d": 60, "Ba 5d": 28, "H 1s": 3, "the rest": 9}}, "structure": {"cell": {"a": 7.803}, "sites": [["Na", "4a", 0, 0, 0], ["Ba", "4b", 0.5, 0.5, 0.5], ["Cr", "4c", 0.25, 0.25, 0.25], ["H", "24g", 0.0292, 0.25, 0.25]], "relaxed_in": "r²SCAN", "starting_structure": "a calculated one, made by putting other elements into a structure from the Materials Project or the Crystallography Open Database and relaxing it with the learned potential PET-OMat"}, "ground_state": {"method": "r²SCAN", "program": "our DFT code", "energy_above_hull_meV_per_atom": 0, "magnetic_order": "antiferromagnetic"}, "notes_on_the_results": {"notes": ["The highest energy at which Ba 5p holds most of the states is −11.12 eV, and the next band begins 6.25 eV above that.", "The remaining notes are on the crystal's structure and ground state.", "Without a U, the gap in r²SCAN of a compound with moments on an open d shell can be several times too narrow."]}, "run_times": {"this_property": ["Our DFT code, r²SCAN single point with density of states, 2 runs (18 atoms, 100 k-points, 700-point k-mesh for the density of states, spin-polarised): 47 to 66 s each on 16 vCPUs (Intel Xeon).", "Of these, the runs added for the analysis of the shells (methods run: r²SCAN) used 13 vCPU-minutes.", "Of these, the runs added for the analysis of the band edges (methods run: r²SCAN) used 18 vCPU-minutes.", "A calculation may also rest on runs that weren't added for it."]}}